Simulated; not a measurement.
{"formula": "Au2PtIn", "space_group": "P4/mmm", "property": "relaxed structure and formation energy", "method": {"name": "r²SCAN", "program": "dft", "known_error": "On alloys and other crystals with few anions or none in our tests, it missed measured formation enthalpies by 0.05 eV per atom and volumes by 1.5% on average. Its competing phases and elements may have used any of our builds. Put on one zero, their energies agreed within 0.13 meV per atom in nine of ten, but about one magnetic run in fifty ended in another state."}, "notes": ["A learned potential took the relaxation's first steps, and DFT finished it. No distortion of lower symmetry was looked for, except any that an order of spins or orbitals brings, so the crystal may be unstable against one.", "The values with spin–orbit coupling rest on a further run, with no atom moved. All the others leave it out.", "The hull is built from a list of measured and predicted phases of these elements, in the same method. Most of those were relaxed by a learned potential and then loosely by DFT, which in a few left the potential's cell as it was.", "In our tests the cohesive energies of 22 transition metals missed by 0.4 eV per atom on average, and a compound carries its elements' errors in proportion.", "The states at the Fermi level are averaged over about 0.1 eV.", "The formation energy is relative to fcc Au, fcc Pt and tetragonal In.", "Our list of phases has no other structure of this formula, so none was compared."], "values": {"formation_energy_eV_per_atom": -0.226, "energy_above_hull_meV_per_atom": 86, "cohesive_energy_eV_per_atom": 3.96, "band_gap_eV": 0.0, "states_at_fermi_level_per_eV_per_atom": 0.49, "unenhanced_sommerfeld_coefficient_mJ_per_K2_per_mol_of_atoms": 1.16, "density_g_per_cm3": 16.7, "volume_Å3_per_atom": 17.5, "magnetic_order": "none", "formation_energy_with_spin_orbit_eV_per_atom": -0.217, "band_gap_with_spin_orbit_eV": 0.0, "states_at_fermi_level_with_spin_orbit_per_eV_per_atom": 0.51, "dimensions_of_bonding": 3, "is_polar": false, "nearest_neighbours_Å": {"Au–Au": 2.89, "Pt–In": 2.89}, "neighbours": {"Au": "4 Au at 2.89 Å, 4 Pt at 2.93 Å and 4 In at 2.93 Å [cuboctahedron]", "Pt": "4 In at 2.89 Å and 8 Au at 2.93 Å [cuboctahedron]", "In": "4 Pt at 2.89 Å and 8 Au at 2.93 Å [cuboctahedron]"}, "lowest_mixture_of_other_formulas": [{"formula": "PtIn", "space_group": "P6_3/mmc", "share_of_atoms": 0.5, "formation_energy_eV_per_atom": -0.626, "structure_is_from": "OQMD"}, {"formula": "Au", "share_of_atoms": 0.5}], "energy_above_that_mixture_meV_per_atom": 86}, "structure": {"cell": {"a": 4.088, "c": 4.188}, "sites": [["Au", "2e", 0, 0.5, 0.5], ["Pt", "1a", 0, 0, 0], ["In", "1c", 0.5, 0.5, 0]], "relaxed_in": "r²SCAN", "before_relaxation": {"source": "a calculated one from the Alexandria database", "space_group": "P4/mmm", "cell": {"a": 4.111, "c": 4.262}, "sites": [["Au", "2e", 0, 0.5, 0.5], ["Pt", "1a", 0, 0, 0], ["In", "1c", 0.5, 0.5, 0]]}}, "notes_on_the_results": {"notes": ["No lower state came from starting with parallel or opposed spins."]}, "run_times": {"relaxation_and_ground_state": ["The learned potential PET-MAD, first guess at the structure, which DFT may not use (4 atoms): 11 s on 4 vCPUs (AMD EPYC).", "r²SCAN single point, 9 runs: from 9 s (4 atoms, 128 k-points, spin-polarised) to 24 s (8 atoms, 216 k-points, spin-polarised, light settings) on 4 vCPUs (Intel Xeon), summing to 2.3 min.", "r²SCAN relaxation (4 atoms, 588 k-points, 5 steps): 18 s on 4 vCPUs (Intel Xeon).", "r²SCAN relaxation (4 atoms, 2,816 k-points, 6 steps): 7 s on 16 vCPUs (AMD EPYC).", "r²SCAN single point with band energies (4 atoms, 588 k-points, bands at 283 k-points): 15 s on 4 vCPUs (Intel Xeon).", "r²SCAN single point with density of states (4 atoms, 2,000 k-points): 24 s on 4 vCPUs (Intel Xeon).", "r²SCAN+SOC single point with density of states (4 atoms, 2,000 k-points): 9 s on 16 vCPUs (AMD EPYC).", "Together these used 18 vCPU-minutes."]}}